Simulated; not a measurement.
{"formula": "Au5InSi", "space_group": "P4/mmm", "property": "band gap", "method": {"name": "HSE06, without phonons or spin–orbit coupling", "program": "dft", "known_error": "In our tests HSE06 closed several narrow gaps, of up to 0.3 eV, and an optical one of 0.75 eV. A zero can also be false where the real crystal has a lower symmetry."}, "values": {"band_gap_eV": 0.0, "band_gap_with_spin_orbit_eV": null}, "structure": {"cell": {"a": 4.277, "c": 6.937}, "sites": [["Au", "1a", 0, 0, 0], ["Au", "4i", 0, 0.5, 0.2933], ["In", "1c", 0.5, 0.5, 0], ["Si", "1b", 0, 0, 0.5]], "relaxed_in": "r²SCAN", "starting_structure": "a calculated one from the Alexandria database"}, "ground_state": {"method": "r²SCAN", "program": "dft", "energy_above_hull_meV_per_atom": 27, "band_gap_eV": 0.0, "band_gap_with_spin_orbit_eV": 0.0, "magnetic_order": "none"}, "notes_on_the_results": {"notes": ["HSE06 with spin–orbit coupling wasn't run, since so plain a metal would have no gap with it either."]}, "run_times": {"this_property": ["HSE06 single point with band energies (7 atoms, 128 k-points, bands at 6 k-points): 18 s on 16 vCPUs (AMD EPYC)."]}}